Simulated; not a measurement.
{"formula": "RbCaTmBr6", "space_group": "P-31c", "property": "band gap", "method": {"name": "HSE06, without phonons or spin–orbit coupling", "program": "our DFT code"}, "notes": ["HSE06's band edges were sought on its k-mesh, at points where the ground state's bands lie at or near their edges, and where its own levels pointed to a narrower gap. So a place that symmetry doesn't fix is usually taken from those bands, and is only rough.", "Real 4f levels can lie within the gap, and absorb light below it.", "Coordinates of k are in the reciprocal axes of the conventional cell.", "The remaining notes are on the crystal's structure and ground state.", "Tm is calculated as trivalent, with its 4f electrons held in the core, so their moment and levels are left out. Its PAW file is pslibrary's, regenerated with an added f projector that was set by agreement with VASP.", "Tm's empty 4f level may really lie below the conduction band, and narrow the gap."], "values": {"band_gap_eV": 6.05, "gap_type": "indirect, but nearly direct", "valence_top_at": "near k = (0.33, 0, 0)", "conduction_bottom_at": "M", "least_direct_gap_eV": 6.06, "least_direct_gap_at": "M"}, "structure": {"cell": {"a": 7.339, "c": 14.204}, "sites": [["Rb", "2b", 0, 0, 0], ["Ca", "2c", "1/3", "2/3", 0.25], ["Tm", "2d", "2/3", "1/3", 0.25], ["Br", "12i", 0.013, 0.3819, 0.6362]], "relaxed_in": "r²SCAN+rVV10", "starting_structure": "a calculated one from the Alexandria database"}, "ground_state": {"method": "r²SCAN+rVV10", "program": "our DFT code", "energy_above_hull_meV_per_atom": 11, "band_gap_eV": 5.28, "magnetic_order_without_4f_moments": "none"}, "notes_on_the_results": {"notes": ["At their nearest, the two edges' k-points lie 0.16 Å⁻¹ apart."], "on_the_method": {"known_error": "In our tests on 19 halides to which it gave over 6 eV, HSE06 was 2 eV narrower than the measured gap on average."}}, "run_times": {"this_property": ["Our DFT code, HSE06 single point with band energies (18 atoms, 12 k-points, bands at 3 k-points): 2.4 min on 16 vCPUs (Intel Xeon)."]}}